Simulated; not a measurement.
{"material": "amorphous Si₇₇H₁₂N₁₁ at 2.251 g/cm³", "nominal_atomic_percent": {"H": 12.0, "N": 11.0, "Si": 77.0}, "how_its_cells_were_made": "Learned potentials (NEPs) cooled 6 melts of about 109 atoms (starting temperature 3000 to 3300 K) at 7.3 to 440 K/ps, at the stated density. Of several coolings of each, the amorphous one of lowest energy was annealed by the learned potential PET-MAD. The amorphous ones were 5 from NEP89 and 1 from the NEP fitted to PBEsol. VASP, in r²SCAN+rVV10 without spin, then relaxed each glass's atoms at 0 K. Springs hindered gas molecules from forming while it was hot. The density is an input. So fast a quench leaves far more dangling bonds than a real film has, and the composition may really crystallise or unmix.", "cell": "Number 2 of 6. One cell's values scatter about the glass's.", "atoms_in_the_cell": {"H": 12, "N": 12, "Si": 82}, "structure": {"method": "A learned potential's quench, last relaxed in r²SCAN+rVV10 by our DFT code.", "cubic_cell_side_angstrom": 12.236, "positions_angstrom": {"H": [[8.51, 11.16, 5.52], [6.08, 7.66, 9.28], [9.11, 8.19, 10.3], [9.9, 8.01, 1.31], [11.15, 8.38, 11.87], [11.32, 11.34, 5.17], [7.07, 9.56, 7.83], [1.62, 0.37, 9.63], [7.61, 6.41, 8.03], [7.59, 10.12, 11.85], [9.46, 5.98, 10.18], [9.15, 7.81, 5.73]], "N": [[5.06, 9.33, 11.13], [8.88, 0.69, 0.54], [1.1, 8.95, 4.34], [8.83, 10.66, 4.69], [10.79, 9.59, 3.2], [8.2, 9.73, 2.06], [3.43, 5.9, 8.94], [4.09, 9.1, 8.41], [5.69, 4.64, 7.64], [10.45, 10.6, 0.64], [10.41, 0.13, 2.93], [3.36, 3.34, 6.43]], "Si": [[2.46, 10.12, 0.88], [0.45, 4.75, 2.58], [9.87, 9.41, 1.75], [6.69, 6.55, 2.37], [3.57, 2.8, 9.61], [8.69, 4.46, 5.87], [7.31, 0.99, 1.24], [1.88, 11.14, 9.4], [2.04, 8.72, 2.83], [10.87, 5.29, 6.29], [5.71, 3.79, 4.26], [0.46, 10.48, 7.59], [4.81, 8.27, 9.79], [1.26, 7.68, 10.82], [0.31, 4.47, 4.87], [7.41, 6.94, 0.16], [5.73, 10.79, 10.42], [12.21, 4.75, 10.24], [4.74, 4.76, 9.08], [1.1, 9.96, 11.22], [7.58, 10.4, 8.96], [11.47, 0.31, 8.0], [3.52, 5.24, 0.27], [1.96, 2.93, 2.77], [10.62, 7.61, 5.98], [6.21, 8.33, 3.95], [1.86, 9.83, 5.67], [9.19, 1.65, 11.31], [11.13, 3.21, 1.58], [11.72, 8.34, 3.98], [2.49, 4.79, 5.82], [6.46, 12.23, 3.17], [4.34, 6.77, 2.0], [9.05, 3.22, 8.15], [7.55, 10.2, 3.61], [3.44, 0.01, 0.81], [11.09, 0.58, 10.4], [5.64, 5.66, 11.24], [4.13, 5.75, 4.31], [11.31, 8.58, 8.05], [3.49, 11.24, 4.75], [0.35, 7.04, 2.13], [0.43, 6.75, 8.88], [10.7, 1.8, 3.47], [5.43, 2.2, 10.8], [3.99, 0.03, 6.83], [10.38, 11.04, 4.06], [11.98, 1.4, 0.21], [5.11, 3.41, 6.54], [9.46, 1.12, 7.14], [9.67, 9.4, 9.63], [1.94, 1.84, 0.64], [3.49, 8.36, 6.92], [9.37, 3.74, 0.15], [7.44, 3.43, 1.46], [4.05, 10.85, 8.71], [4.68, 9.15, 0.7], [11.37, 3.86, 8.18], [7.11, 9.25, 0.74], [7.56, 0.37, 8.21], [7.69, 4.72, 3.44], [5.94, 1.23, 6.81], [5.57, 0.26, 11.99], [10.35, 0.0, 1.2], [11.67, 7.0, 12.17], [9.06, 2.27, 5.1], [2.38, 6.39, 7.62], [6.87, 1.61, 4.73], [5.3, 3.61, 0.47], [0.48, 2.15, 4.66], [4.28, 2.8, 2.67], [2.74, 2.04, 7.46], [7.56, 2.1, 9.76], [6.86, 5.74, 6.92], [4.27, 9.46, 3.27], [4.18, 0.4, 2.96], [0.44, 2.08, 7.1], [9.54, 5.94, 11.68], [11.03, 10.56, 11.22], [5.34, 7.23, 5.76], [2.05, 3.67, 11.24], [3.36, 6.66, 10.53]]}}, "density": {"method": "It's an input.", "g_per_cm3": 2.25}, "pressure": {"method": "The static pressure at that density, in r²SCAN+rVV10 by our DFT code.", "known_error": "It was within 1.5 GPa of VASP's in 19 films. It depends on the quench, and isn't a prediction of a deposited film's stress.", "gpa": -0.9}, "thermal_conductivity": {"method": "Calculated by the harmonic theory of Allen and Feldman, in r²SCAN+rVV10 without spin, by our plane-wave PAW DFT code. That relaxed the cell's atoms again at its volume, to 0.003 eV/Å, and found its force constants by perturbation theory, at 500 eV and the k-point (¼, ¼, ¼). They were interpolated to 4×4×4 wavevectors. The long-ranged forces of the Born charges are left out in this cell, where the filled and empty levels at that k-point, which may be a defect's, lie within 0.5 eV, and the levels there are smeared by 0.05 eV. A mode's diffusivity sums its couplings to the others by the heat flux, and we gave that sum's delta function a Gaussian's standard deviation of 1.2 meV, which is four spacings of the lower half of the modes. The modes have Bose–Einstein statistics, and the structure is frozen at every temperature. Anharmonicity, the long free paths of sound waves, any electrons' heat and a film's interfaces are left out.", "known_error": "It failed its check, and can read far too low. For 17 films of silicon nitride, silicon and carbon at room temperature, it gave a median 0.7 of the measured value, and 0.4 to 1.0 for eight in ten. It told them apart no better than one constant does. Hydrogenated silicon came out at a third of the measured value, and a bulk diamond-like carbon at under a tenth. Three carbon films read 0.8 to 1.5 at room temperature, and 0.4 to 0.9 at 100 K.", "cautions": ["Some of these results are doubtful; see the notes after them."], "at_300_k_w_per_m_k": 0.662, "along_x_y_and_z_at_300_k_w_per_m_k": [0.694, 0.608, 0.684], "by_temperature_w_per_m_k": {"100 K": 0.395, "150 K": 0.521, "200 K": 0.593, "250 K": 0.635, "300 K": 0.662, "400 K": 0.692, "500 K": 0.707, "600 K": 0.715}, "notes_on_the_results": {"cautions": ["In this cell, halving or doubling the Gaussian changes the value at 100 K by 12%."]}}, "run_times": ["r²SCAN+rVV10 relaxation, perturbation theory and Allen–Feldman sums in our DFT code (106 atoms): 733 s on 16 vCPUs (AMD EPYC)."]}